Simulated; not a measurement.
{"formula": "NdNbO4", "space_group": "C2/c", "property": "lattice thermal conductivity", "of": {"temperature_K": 300}, "method": {"name": "the phonons' Boltzmann equation with three-phonon, four-phonon and isotope scattering, and wave-like tunnelling between branches, on forces from r²SCAN", "program": "Our DFT code, phono3py 4.13 and FourPhonon 1.3, with our own scripts for the force constants", "known_error": "In our test of r²SCAN near 300 K on 44 crystals that are bonded in three dimensions, it lay typically 13% above single crystals' measured values and 50% above polycrystals', and one in ten was off by a factor of 2."}, "notes": ["The conductivity is a mean over directions, for the perfect lattice as it is at 0 K, whether or not that survives to this temperature.", "The force constants were fitted to the forces in 118 randomly displaced supercells, with Born charges found by perturbation theory in our DFT code with r²SCAN.", "The strongest bonds set the cubic forces' share, which says little of a loosely held atom.", "The carriers' medians are weighted by the heat that each mode carries, and that of the free path needn't be the product of the other two. These medians follow whichever modes still carry the heat, so more scattering can raise them.", "Branches are counted from the lowest at each wavevector.", "The phonons' mesh has 770 wavevectors, and a listed mode's share of the heat is that of all its equivalent wavevectors together. The modes nearest Γ also stand for the longer waves that the mesh misses, so their shares, and those of the lowest frequencies, depend on the mesh. The four-phonon rates are sampled at random, so the lifetime and share of a mode that is scattered mostly that way can be far off.", "Tunnelling between branches is in the conductivity, and is left out of the shares of the heat and of the medians.", "The 4f levels of Nd, which scatter phonons and hold heat in a real crystal, are left out.", "An element's sites are numbered in the order in which the structure lists them.", "Wavevectors q are in the reciprocal axes of the conventional cell.", "Our tests of these vibrations against measurement had no crystal with a partly filled 4f shell in the core.", "The remaining notes are on the crystal's structure and ground state.", "Nd is calculated as trivalent, with its 4f electrons held in the core, so their moment and levels are left out. Its PAW file is pslibrary's, regenerated with an added f projector that was set by agreement with VASP.", "The gap in r²SCAN is usually too narrow, but the 4f levels that are left out, above all Pr's and Tb's, can really lie inside a wide gap, and make the real one narrower still."], "values": {"conductivity_W_per_m_K": 3.7, "conductivity_by_axis_W_per_m_K": {"a": 3.9, "b": 3.0, "c": 4.2}, "principal_conductivities_W_per_m_K": [3.0, 3.9, 4.3], "isotopically_pure_conductivity_W_per_m_K": 3.7, "conductivity_in_100_nm_grains_W_per_m_K": 3.0, "conductivity_by_axis_within_one_100_nm_grain_W_per_m_K": {"a": 3.1, "b": 2.5, "c": 3.5}, "frequency_below_which_heat_is_carried_in_100_nm_grains_cm-1": {"50%": 86, "90%": 358}, "percent_of_heat_by_the_lowest_three_branches_in_100_nm_grains": 59, "lattice_thermal_diffusivity_mm2_per_s": 1.6, "isochoric_heat_capacity_MJ_per_m3_K": 2.38, "heat_carriers": {"median_free_path_nm": 12, "median_speed_km_per_s": 2.9, "median_lifetime_ps": 3.9, "percent_of_heat_capacity_that_carries_half_the_heat": 1.4}, "frequency_below_which_heat_is_carried_cm-1": {"50%": 69, "90%": 296}, "percent_of_heat_by_frequency_cm-1": {"0 to 50": 29, "50 to 100": 36, "100 to 150": 13, "150 to 200": 6, "200 to 250": 3, "250 to 300": 2, "300 to 350": 2, "350 to 400": 3, "400 to 450": 2, "over 450": 4}, "percent_of_heat_by_branch": {"1": 16, "2": 28, "3": 24, "4": 3, "5": 3, "6": 3, "7 to 36": 24}, "modes_that_carry_the_most_heat": [{"branch": 3, "at": "q = (1/7, 0, 0)", "equivalent_wavevectors": 2, "frequency_cm-1": 55, "speed_km_per_s": 6.2, "lifetime_ps": 22, "percent_of_heat": 3.4}, {"branch": 3, "at": "q = (0, 0, 1/11)", "equivalent_wavevectors": 2, "frequency_cm-1": 50, "speed_km_per_s": 6.2, "lifetime_ps": 17, "percent_of_heat": 2.7}, {"branch": 3, "at": "q = (1/7, 1/5, 0)", "equivalent_wavevectors": 4, "frequency_cm-1": 62, "speed_km_per_s": 5.7, "lifetime_ps": 12, "percent_of_heat": 2.4}, {"branch": 2, "at": "q = (1/7, 0, −1/11)", "equivalent_wavevectors": 2, "frequency_cm-1": 26, "speed_km_per_s": 4.0, "lifetime_ps": 41, "percent_of_heat": 2.4}, {"branch": 3, "at": "q = (0, 1/5, 0)", "equivalent_wavevectors": 2, "frequency_cm-1": 33, "speed_km_per_s": 5.5, "lifetime_ps": 24, "percent_of_heat": 2.2}, {"branch": 3, "at": "q = (0, 1/5, 1/11)", "equivalent_wavevectors": 4, "frequency_cm-1": 58, "speed_km_per_s": 5.7, "lifetime_ps": 9.3, "percent_of_heat": 2.0}, {"branch": 2, "at": "q = (1/7, 1/5, −1/11)", "equivalent_wavevectors": 4, "frequency_cm-1": 32, "speed_km_per_s": 3.5, "lifetime_ps": 25, "percent_of_heat": 1.9}, {"branch": 2, "at": "q = (0, 1/5, 1/11)", "equivalent_wavevectors": 4, "frequency_cm-1": 32, "speed_km_per_s": 3.1, "lifetime_ps": 26, "percent_of_heat": 1.7}], "heat_capacity_weighted_anharmonic_linewidth_percent_of_frequency": 2.7, "cubic_forces_at_classical_thermal_displacements_percent_of_harmonic": 14, "four_phonon_percent_of_heat_carrying_phonons_scattering": 15, "tunnelling_percent_of_conductivity": 11}, "structure": {"cell": {"a": 7.303, "b": 11.363, "c": 5.197, "beta": 131.76}, "sites": [["Nd", "4e", 0, 0.1284, 0.25], ["Nb", "4e", 0, 0.608, 0.25], ["O", "8f", 0.1527, 0.2928, 0.6598], ["O", "8f", 0.2421, 0.4665, 0.1852]], "relaxed_in": "r²SCAN", "starting_structure": "a measured one from the Crystallography Open Database"}, "ground_state": {"method": "r²SCAN", "program": "our DFT code", "energy_above_hull_meV_per_atom": 0, "magnetic_order_without_4f_moments": "none"}, "notes_on_the_results": {"notes": ["The direction of the lowest principal value lies along b.", "The conductivity would be 18% higher without four-phonon scattering, and 1% lower in the relaxation-time approximation.", "Our own correction for the longest sound waves, which phono3py's mesh samples poorly, gives 11% of the conductivity.", "The grains' walls are taken to scatter every phonon. The conductivity in grains includes 0.41 W/(m K) of tunnelling, which was calculated again with the walls' scattering added to the modes' widths. The values by axis within one grain include tunnelling.", "Tunnelling isn't calculated again for the mean values without four-phonon scattering and with one isotope of each element, but is held at 0.41 W/(m K).", "By the fitted force constants, the lowest optical mode at Γ is 107 cm⁻¹, with 86% of its kinetic energy on O (79% on O2) and 10% on Nb; and the lowest mode of the waves that double the cell, at q = (1/2, 1/2, 0), is 53 cm⁻¹, with 45% of its kinetic energy on Nd, 30% on Nb and 25% on O (18% on O2). A mode can be low because its atoms are heavy, so these shares needn't show which atom is held most loosely.", "A separate calculation of its harmonic spectrum, by frozen waves, found no imaginary mode at its own wavevectors."]}, "run_times": {"this_property": ["Drawing of randomly displaced supercells: 2 s on 4 vCPUs (AMD EPYC).", "Our DFT code, r²SCAN single point, 96 runs: from 10 s (36 atoms, 4 k-points) to 46 s (48 atoms, 2×2×2 k-mesh) on 4 vCPUs, summing to 41 min.", "Our DFT code, r²SCAN single point, 26 runs: from 10 s (60 atoms, 6 k-points) to 22 s (60 atoms, 12 k-points) on 16 vCPUs (AMD EPYC), summing to 6.0 min.", "Our DFT code, r²SCAN DFPT permittivity and Born charges with their ground state (12 atoms, 60 k-points): 52 s on 16 vCPUs (AMD EPYC).", "phono3py and FourPhonon, phonon Boltzmann transport with three-phonon scattering and randomly sampled four-phonon processes, after a fit of force constants to given forces (12 atoms, 770 three-phonon q-points): 6.8 min on 16 vCPUs (Intel Xeon).", "Together these used 6.4 vCPU-hours."]}}